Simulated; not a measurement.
{"formula": "CaSnO3", "space_group": "Pnma", "property": "relaxed structure and ground state", "method": {"name": "PBE+D3", "program": "dft", "in_general": "The crystal is relaxed with density functional theory in a plane-wave PAW code, using PBE+D3, with spin. That is PBE, a GGA functional, with the D3(BJ) correction for dispersion forces. DFT starts from a learned potential's guess (PET-MAD or PET-OMat) where that lies near the starting structure, and from the starting structure too where the guess goes far. A few collinear magnetic orders are tried wherever a moment survives, and the relaxation keeps the starting symmetry unless such an order lowers it. All this is at 0 K, for perfectly ordered crystals, without zero-point energy, spin–orbit coupling or a Hubbard U."}, "structure": {"cell": {"a": 5.715, "b": 7.931, "c": 5.532}, "sites": [["Ca", "4c", 0.0548, 0.25, 0.4854], ["Sn", "4a", 0, 0, 0], ["O", "4c", 0.4577, 0.25, 0.6086], ["O", "8d", 0.1995, 0.5567, 0.6955]], "relaxed_in": "PBE+D3", "starting_structure": "a measured one from the Crystallography Open Database", "before_relaxation": {"space_group": "Pnma", "cell": {"a": 5.681, "b": 7.906, "c": 5.532}, "sites": [["Ca", "4c", 0.0509, 0.25, 0.4869], ["Sn", "4a", 0, 0, 0], ["O", "4c", 0.4615, 0.25, 0.5994], ["O", "8d", 0.2019, 0.5514, 0.6992]]}}, "values": {"volume_Å3_per_atom": 12.54, "density_g_per_cm3": 5.48, "formation_energy_eV_per_atom": -2.348, "band_gap_eV": 2.53, "least_direct_gap_eV": 2.65, "magnetic_order": "none"}, "measured": ["Measured at an unlisted temperature: a = 5.681 Å, b = 7.906 Å and c = 5.532 Å (Vegas et al., Acta Crystallographica B, 1986; COD 9015404). The relaxed volume is 0.9% larger. In the measured cell, the relaxed fractional coordinates put every atom within 0.06 Å of its measured place."], "notes_on_the_results": {"notes": ["Relaxed CaSnO₃: space group Pnma, 20 atoms in the primitive cell, 12.54 Å³ per atom, 5.48 g/cm³", "Neighbours: Ca has 8 O at 2.31 to 2.82 Å [1 more O at 3.33 Å]. Sn has 6 O (4 at 2.08 and 2 at 2.09 Å) [SnO₆ octahedron]. O1 has 2 Sn at 2.09 Å (144° apart) and 2 Ca at 2.31 and 2.40 Å. O2 has 2 Sn at 2.08 Å (146° apart) and 3 Ca (1 at 2.34, 1 at 2.63 and 1 at 2.82 Å). The shortest Ca–Sn distance is 3.23 Å, Ca–Ca 3.87 Å and Sn–Sn 3.97 Å.", "Formation energy: −2.348 eV per atom, from fcc Ca (space group Fm-3m), white Sn (space group I4_1/amd; PBE+D3 puts this form 49 meV per atom lower than grey Sn) and O₂ molecules.", "Magnetism: no moments survive from a start with parallel spins.", "Band gap (PBE+D3): 2.53 eV, indirect, from the zone-boundary point k = (0.5, 0, 0.5) to Γ. The least direct gap is 2.65 eV, at Γ. Here k is in the reciprocal axes of the conventional cell."]}, "run_times": {"this_calculation": ["PBE+D3 single point, 2 runs (20 atoms): 24 s (36 k-points, spin-polarised) and 25 s (150 k-points) on 4 vCPUs (Intel Xeon).", "PBE+D3 relaxation (20 atoms, 36 k-points, 6 steps): 19 s on 4 vCPUs (Intel Xeon).", "PBE+D3 single point with band energies, 2 runs (20 atoms, 36 k-points): 11 s (bands at 8 k-points) and 28 s (bands at 71 k-points) on 4 vCPUs (Intel Xeon).", "s-dftd3, D3 dispersion energies at several volumes (20 atoms): 1 s on 4 vCPUs (Intel Xeon).", "Together these used 7.2 vCPU-minutes."]}}